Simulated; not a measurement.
{"formula": "BiF4", "space_group": "I4/mmm", "property": "band gap", "method": {"name": "HSE06, without phonons or spin–orbit coupling, but for the values that name the coupling", "program": "dft", "known_error": "In our tests on 150 semiconductors to which it gave 1 to 4 eV, HSE06 missed the measured gap by 0.3 eV on average, and was up to about 1 eV too narrow in ionic ones."}, "notes": ["HSE06's band edges were sought on its k-mesh, at points where the ground state's bands lie at or near their edges, and where its own levels pointed to a narrower gap. So a place that symmetry doesn't fix is usually taken from those bands, and is only rough.", "The change that spin–orbit coupling makes to the gap is from HSE06 made self-consistent with it.", "Coordinates of k are in the reciprocal axes of the conventional cell."], "values": {"band_gap_eV": 2.36, "gap_type": "indirect", "valence_top_at": "zone-boundary point k = (0.5, 0.5, 0.5)", "conduction_bottom_at": "near k = (0.48, 0, 0)", "least_direct_gap_eV": 2.8, "least_direct_gap_at": "zone-boundary point k = (0.5, 0.5, 0.5)", "band_gap_with_spin_orbit_eV": 2.35, "least_direct_gap_with_spin_orbit_eV": 2.81}, "structure": {"cell": {"a": 5.336, "c": 10.536}, "sites": [["Bi", "2a", 0, 0, 0], ["Bi", "2b", 0, 0, 0.5], ["F", "16m", 0.2327, 0.2327, 0.1143]], "relaxed_in": "r²SCAN+rVV10", "starting_structure": "a calculated one from the Materials Project"}, "ground_state": {"method": "r²SCAN+rVV10", "program": "dft", "energy_above_hull_meV_per_atom": 110, "band_gap_eV": 1.49, "band_gap_with_spin_orbit_eV": 1.48, "magnetic_order": "none"}, "notes_on_the_results": {"notes": ["The remaining notes are on the crystal's structure and ground state.", "Another structure of this formula, one from Alexandria in space group I4_1/amd, lies 46 meV per atom below the crystal."]}, "run_times": {"this_property": ["HSE06 single point with band energies, 2 runs (10 atoms): 10 s (3×3×3 k-mesh, bands at 2 k-points) and 22 s (5×5×5 k-mesh, bands at 5 k-points) on 16 vCPUs (AMD EPYC).", "HSE06+SOC single point with band energies (10 atoms, 3×3×3 k-mesh, bands at 2 k-points): 47 s on 16 vCPUs (AMD EPYC).", "Together these used 21 vCPU-minutes."]}}